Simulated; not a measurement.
{"formula": "MgZr4C3", "space_group": "R-3m", "property": "relaxed structure and formation energy", "method": {"name": "r²SCAN", "program": "dft", "known_error": "On alloys and other crystals with few anions or none in our tests, it missed measured formation enthalpies by 0.05 eV per atom and volumes by 1.5% on average. Its competing phases and elements may have used any of our builds. Put on one zero, their energies agreed within 0.13 meV per atom in nine of ten, but about one magnetic run in fifty ended in another state."}, "notes": ["A learned potential took the relaxation's first steps, and DFT finished it. No distortion of lower symmetry was looked for, except any that an order of spins or orbitals brings, so the crystal may be unstable against one.", "The hull is built from a list of measured and predicted phases of these elements, in the same method. Most of those were relaxed by a learned potential and then loosely by DFT, which in a few left the potential's cell as it was.", "In our tests the cohesive energies of 22 transition metals missed by 0.4 eV per atom on average, and a compound carries its elements' errors in proportion.", "The states at the Fermi level are averaged over about 0.1 eV.", "A label such as Zr1 counts that element's sites, in the structure's order.", "The formation energy is relative to hcp Mg, ω-Zr (lower in r²SCAN than its usual form) and graphite.", "Our list of phases has no other structure of this formula, so none was compared."], "structure": {"cell": {"a": 3.342, "c": 39.792}, "sites": [["Mg", "3a", 0, 0, 0], ["Zr", "6c", 0, 0, 0.1338], ["Zr", "6c", 0, 0, 0.4011], ["C", "3b", 0, 0, 0.5], ["C", "6c", 0, 0, 0.2367]], "relaxed_in": "r²SCAN", "before_relaxation": {"source": "a calculated one, made by putting other elements into a structure from the Materials Project or the Crystallography Open Database and relaxing it with the learned potential PET-OMat", "space_group": "R-3m", "cell": {"a": 3.337, "c": 39.907}, "sites": [["Mg", "3a", 0, 0, 0], ["Zr", "6c", 0, 0, 0.1338], ["Zr", "6c", 0, 0, 0.4012], ["C", "3b", 0, 0, 0.5], ["C", "6c", 0, 0, 0.2364]]}}, "values": {"formation_energy_eV_per_atom": -0.799, "energy_above_hull_meV_per_atom": 16, "cohesive_energy_eV_per_atom": 6.71, "band_gap_eV": 0.0, "states_at_fermi_level_per_eV_per_atom": 0.3, "unenhanced_sommerfeld_coefficient_mJ_per_K2_per_mol_of_atoms": 0.7, "density_g_per_cm3": 5.5, "volume_Å3_per_atom": 16.04, "magnetic_order": "none", "dimensions_of_bonding": 3, "is_polar": false, "nearest_neighbours_Å": {"Zr–C": 2.25, "Mg–Zr": 3.32}, "neighbours": {"Mg": "6 Zr at 3.32 Å and 6 Mg at 3.34 Å [cuboctahedron]", "Zr1": "6 C (3 at 2.33 and 3 at 2.43 Å) and 12 Zr (3 at 3.25, 3 at 3.26 and 6 at 3.34 Å) [ZrC₆ octahedron]", "Zr2": "3 C at 2.25 Å, 9 Zr (3 at 3.26 and 6 at 3.34 Å) and 3 Mg at 3.32 Å", "C1": "6 Zr at 2.33 Å", "C2": "6 Zr (3 at 2.25 and 3 at 2.43 Å)"}, "lowest_mixture_of_other_formulas": [{"formula": "Zr6C5", "space_group": "C2/m", "share_of_atoms": 0.458, "formation_energy_eV_per_atom": -0.975, "structure_is_from": "Alexandria"}, {"formula": "Zr3C2", "space_group": "Fddd", "share_of_atoms": 0.417, "formation_energy_eV_per_atom": -0.885, "structure_is_from": "OQMD"}, {"formula": "Mg", "share_of_atoms": 0.125}], "energy_above_that_mixture_meV_per_atom": 16}, "notes_on_the_results": {"notes": ["Through its 6 C, Zr1 shares edges with 12 Zr, and corners with 6 Zr (Zr–C–Zr 173 to 180°). Through its 3 C, Zr2 shares edges with 3 Zr, and corners with 9 Zr (Zr–C–Zr 96 to 173°). That count leaves out Mg.", "No lower state came from starting with parallel or opposed spins.", "Its electrons could fill whole bands, but these overlap the next by at least 1.28 eV."]}, "run_times": {"relaxation_and_ground_state": ["r²SCAN single point, 12 runs: from 3 s (8 atoms, 289 k-points, light settings) to 50 s (16 atoms, 200 k-points, spin-polarised, light settings) on 4 vCPUs, summing to 2.8 min.", "r²SCAN single point, 2 runs (16 atoms, spin-polarised, light settings): 7 s (169 k-points) and 13 s (200 k-points) on 16 vCPUs (AMD EPYC).", "r²SCAN relaxation (8 atoms, 361 k-points, 5 steps): 7 s on 4 vCPUs (Intel Xeon 6975P-C).", "r²SCAN single point with band energies (8 atoms, 361 k-points, bands at 165 k-points): 22 s on 4 vCPUs (Intel Xeon Platinum 8488C).", "Together these used 18 vCPU-minutes."]}}